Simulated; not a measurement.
{"formula": "C7H16NPSi", "space_group": "P2_1/m", "property": "relaxed structure and formation energy", "method": {"name": "r²SCAN+rVV10", "program": "dft", "known_error": "On molecular and organic crystals with hydrogen in our tests, none with a Hubbard U, it put 14 formation energies 0.1 eV per atom below their measured enthalpies, and made volumes 5% too small, on average. Its competing phases and elements may have used any of our builds. Put on one zero, their energies agreed within 0.13 meV per atom in nine of ten, but about one magnetic run in fifty ended in another state."}, "notes": ["The hull is built from a list of measured and predicted phases of these elements, in the same method. Most of those were relaxed by a learned potential and then loosely by DFT, which in a few left the potential's cell as it was.", "The formation energy leaves out zero-point energy, which matters with so much hydrogen.", "The cohesive energy is relative to free atoms, and not to free molecules.", "An organic compound can lie far above the hull and still keep, since its bonds change only over high barriers.", "The groups are judged by their atoms' distances, and leave out bonds to metals.", "A label such as H1 counts that element's sites, in the structure's order.", "Our list of phases has no other structure of this formula, so none was compared.", "In a crystal of molecules, the gap in r²SCAN+rVV10 was typically 35 to 45% narrower than by G₀W₀ in our tests."], "structure": {"cell": {"a": 7.105, "b": 9.715, "c": 7.958, "beta": 112.09}, "sites": [["N", "2e", 0.051, 0.25, 0.0957], ["H", "2e", 0.3664, 0.25, 0.1992], ["H", "2e", 0.796, 0.25, 0.4496], ["H", "4f", 0.1246, -0.0011, 0.3714], ["H", "4f", 0.1387, 0.1165, 0.8321], ["H", "4f", 0.2285, 0.0904, 0.5787], ["H", "4f", 0.2837, 0.6588, 0.7582], ["H", "4f", 0.2549, 0.0277, 0.0406], ["H", "4f", 0.3561, 0.0881, 0.4276], ["H", "4f", 0.4064, 0.1192, 0.9438], ["Si", "2e", 0.0642, 0.25, 0.3244], ["C", "2e", 0.2466, 0.25, 0.0638], ["C", "2e", 0.7982, 0.25, 0.3128], ["C", "2e", 0.8814, 0.25, 0.9538], ["C", "4f", 0.2056, 0.0923, 0.435], ["C", "4f", 0.263, 0.1198, 0.9648], ["P", "2e", 0.6801, 0.25, 0.7804]], "relaxed_in": "r²SCAN+rVV10", "before_relaxation": {"source": "a measured one from the Crystallography Open Database", "space_group": "P2_1/m", "cell": {"a": 7.285, "b": 10.067, "c": 8.103, "beta": 112.21}, "sites": [["N", "2e", 0.0613, 0.25, 0.0978], ["H", "2e", 0.348, 0.25, 0.18], ["H", "2e", 0.81, 0.25, 0.424], ["H", "4f", 0.145, 0.0191, 0.376], ["H", "4f", 0.157, 0.1207, 0.856], ["H", "4f", 0.222, 0.096, 0.552], ["H", "4f", 0.253, 0.671, 0.744], ["H", "4f", 0.254, 0.0456, 0.029], ["H", "4f", 0.342, 0.099, 0.432], ["H", "4f", 0.386, 0.1252, 0.9493], ["Si", "2e", 0.0749, 0.25, 0.321], ["C", "2e", 0.2487, 0.25, 0.0621], ["C", "2e", 0.8173, 0.25, 0.3126], ["C", "2e", 0.8932, 0.25, 0.9583], ["C", "4f", 0.2117, 0.0978, 0.4313], ["C", "4f", 0.2631, 0.1245, 0.964], ["P", "2e", 0.697, 0.25, 0.7902]]}}, "values": {"formation_energy_eV_per_atom": -0.129, "energy_above_hull_meV_per_atom": 166, "cohesive_energy_eV_per_atom": 4.15, "band_gap_eV": 2.99, "gap_is_direct": false, "least_direct_gap_eV": 3.07, "density_g_per_cm3": 1.13, "volume_Å3_per_atom": 9.79, "magnetic_order": "none", "covalent_groups_of_non_metals_per_formula_unit": {"C7H16NPSi": 1}, "dimensions_of_bonding": 0, "is_polar": false, "nearest_neighbours_Å": {"H–C": 1.09, "N–C": 1.3, "C–P": 1.57, "N–Si": 1.79}, "neighbours": {"N": "2 C at 1.30 and 1.50 Å (118° apart) and 1 Si at 1.79 Å", "H1, H2, H3, H4, H5, H6, H7, H8 and H9": "1 C at 1.09 Å", "Si": "1 N at 1.79 Å and 3 C at 1.86 Å [SiNC₃ tetrahedron]", "C1": "1 H at 1.09 Å, 1 N at 1.50 Å and 2 C at 1.52 Å", "C2 and C4": "3 H at 1.09 Å and 1 Si at 1.86 Å", "C3": "1 N at 1.30 Å and 1 P at 1.57 Å (N–C–P 179°)", "C5": "3 H at 1.09 Å and 1 C at 1.52 Å", "P": "1 C at 1.57 Å"}, "lowest_mixture_of_other_formulas": [{"formula": "CH4", "space_group": "I-43m", "share_of_atoms": 0.769, "formation_energy_eV_per_atom": -0.258, "structure_is_from": "the Materials Project"}, {"formula": "C", "share_of_atoms": 0.106}, {"formula": "Si3N4", "space_group": "P6_3/m", "share_of_atoms": 0.067, "formation_energy_eV_per_atom": -1.343, "structure_is_from": "the Materials Project"}, {"formula": "P", "share_of_atoms": 0.038}, {"formula": "SiC", "space_group": "P6_3mc", "share_of_atoms": 0.019, "formation_energy_eV_per_atom": -0.324, "structure_is_from": "the Materials Project"}], "energy_above_that_mixture_meV_per_atom": 166}, "measured": ["Measured at 173 K: a = 7.285 Å, b = 10.067 Å, c = 8.103 Å and β = 112.21° (Becker et al., Inorganic Chemistry, 2005; COD 1100936). The relaxed volume is 7.5% smaller. In the measured cell, the relaxed fractional coordinates put every atom but H within 0.14 Å of its measured place, and every H within 0.27 Å. A measured place of H is often rough, above all where it was found with X-rays, which hardly see H and put it too near the atom that it is bonded to."], "notes_on_the_results": {"notes": ["DFT reaches this structure both by itself and after a learned potential has taken the relaxation's first steps. No distortion of lower symmetry was looked for, except any that an order of spins or orbitals brings, so the crystal may be unstable against one.", "Its volume ends 7% smaller than in the measured structure from which it began. The calculation leaves out thermal and zero-point expansion.", "The strongest bonds, judged by their lengths, form separate H₁₆SiC₇PN groups, and the shortest contact between those is H–H at 2.26 Å. Between atoms other than H it is C–C at 3.67 Å.", "The formation energy is relative to N₂ molecules, H₂ molecules, diamond Si, graphite and black P (measured enthalpies usually start from red P or else from white P, which lies higher).", "No moments survive from a start with parallel spins.", "The band gap is indirect, from Γ to the zone-boundary point k = (0.5, 0, 0). The least direct gap lies at a point near k = (0.28, 0, −0.19). Here k is in the reciprocal axes of the conventional cell."]}, "run_times": {"relaxation_and_ground_state": ["The learned potential PET-MAD, first guess at the structure, which DFT may not use (52 atoms): 24 s on 4 vCPUs (Intel Xeon).", "r²SCAN+rVV10 single point, 2 runs (52 atoms, 20 k-points, spin-polarised): 11 to 12 s each on 16 vCPUs (AMD EPYC).", "r²SCAN+rVV10 relaxation, 4 runs (52 atoms): from 9 s (12 k-points, 8 steps) to 16 s (20 k-points, 13 steps) on 16 vCPUs (AMD EPYC), summing to 50 s.", "r²SCAN+rVV10 single point with band energies, 3 runs (52 atoms, 20 k-points): from 6 s (bands at 37 k-points) to 18 s (bands at 71 k-points) on 16 vCPUs (AMD EPYC), summing to 30 s.", "Together these used 29 vCPU-minutes."]}}